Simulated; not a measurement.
{"formula": "CeAgAu", "space_group": "P-6m2", "property": "a calculation that gave no result", "of": {"calculation": "a vacancy", "settings": {"element": "Ce"}}, "method": {"name": "a vacancy, for the crystal as relaxed in r²SCAN", "program": "dft"}, "notes": ["The remaining notes are on the crystal's structure and ground state.", "r²SCAN leaves the 4f electron of trivalent Ce at the Fermi level, which can make an insulator a metal. A partly filled 4f shell has several states in r²SCAN, and a calculation can end in one that is up to 0.1 eV per atom above the lowest.", "r²SCAN can give a metal moments that are too large, or that the real one lacks, and can choose the wrong order."], "structure": {"cell": {"a": 4.771, "c": 3.588}, "sites": [["Ce", "1a", 0, 0, 0], ["Ag", "1d", "1/3", "2/3", 0.5], ["Au", "1f", "2/3", "1/3", 0.5]], "relaxed_in": "r²SCAN", "starting_structure": "a calculated one from the Open Quantum Materials Database"}, "ground_state": {"method": "r²SCAN", "program": "dft", "energy_above_hull_meV_per_atom": 18, "magnetic_order": "ferromagnetic", "kind_of_order_is_decided_in_this_method": false}, "notes_on_the_results": {"notes": ["The calculation didn't finish.", "The remaining notes are on the crystal's structure and ground state.", "The crystal lies 18 meV per atom above another structure of this formula, one from Alexandria in space group P-62m."]}, "run_times": {"this_calculation": ["The learned potential PET-OMat, relaxations of a supercell with a vacancy (47 atoms, 1 defect position): 50 s on 16 vCPUs (AMD EPYC).", "r²SCAN relaxation in a fixed cell, with its SCF unconverged (47 atoms, 3×3×3 k-mesh, spin-polarised): 29 min on 16 vCPUs (AMD EPYC).", "r²SCAN relaxation in a fixed cell, unfinished (47 atoms, 3×3×3 k-mesh, spin-polarised): 5.0 h on 32 vCPUs (Intel Xeon).", "r²SCAN single point, with its SCF unconverged (12 atoms, 576 k-points, spin-polarised): 33 min on 16 vCPUs (Intel Xeon).", "r²SCAN single point (12 atoms, 576 k-points, spin-polarised): 28 min on 32 vCPUs (Intel Xeon).", "r²SCAN single point (12 atoms, 108 k-points, spin-polarised): 5.3 min on 16 vCPUs (AMD EPYC).", "Together these used 193 vCPU-hours."]}}